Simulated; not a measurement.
{"formula": "TaSi2", "space_group": "P6_422", "property": "orbital make-up of the electronic states", "method": {"name": "r²SCAN, with Löwdin's projections of the states", "program": "our DFT code", "known_error": "In our tests on 61 crystals, our DFT code and VASP agreed within 0.05 eV on a centre and 1 point on a share nine times in ten, but another choice of orbitals often changes a share by 10 to 60% of itself, and typically moves a centre by 0.1 eV, or by 0.3 for an early metal's d and 0.7 for a metal's p."}, "notes": ["Our DFT code projects the states on free atoms' orbitals, made orthogonal by Löwdin's method, and our own script averages over energy, so counts and shares are approximate.", "A shell's centre is the mean energy of the middle 80% of its filled states, over all its element's atoms, and its marks are the means around their 10% and 90% points. Its count includes its share of the bonds, so a formally empty shell has one too.", "Energies are from the Fermi level, and states are counted down to −17 eV. A shell may have gaps between its marks, so its centre is a mean and needn't be a level. Weight in a distant band can pull a mark far out, and the centre too.", "Densities of states are of both spins, and are converged to about 5%, except beside narrow peaks and in dips. Those at the Fermi level are averaged over about 0.1 eV, so beside a steep edge they take in its tail.", "The rest of the states lies in shells that aren't named, such as most elements' outer s, or in no orbital, as between the atoms. Most metals' empty p shells aren't projected on, so their neighbours' counts and shares take in part of that weight.", "These states are calculated without spin–orbit coupling, which would split Ta 5d."], "values": {"filled_shells": {"Ta 5d": {"electrons_per_atom": 4.4, "centre_eV": -3.18, "lower_mark_eV": -7.8, "upper_mark_eV": -0.9}, "Si 3p": {"electrons_per_atom": 2.7, "centre_eV": -4.63, "lower_mark_eV": -9.9, "upper_mark_eV": -1.8}}, "states_at_the_fermi_level_per_eV_per_atom": 0.31, "mean_states_per_eV_per_atom_in_ranges_from_the_fermi_level": {"−1.5 to 0 eV": 0.26, "−0.3 to 0 eV": 0.32, "0 to 0.3 eV": 0.32, "0 to 1.5 eV": 0.26}, "shares_at_the_fermi_level_percent": {"Ta 5d": 69, "Si 3p": 23, "the rest": 8}, "states_at_the_fermi_level_per_eV_per_atom_of_its_element": {"Ta 5d": 0.65, "Si 3p": 0.11}}, "structure": {"cell": {"a": 4.78, "c": 6.555}, "sites": [["Ta", "3c", 0.5, 0, 0], ["Si", "6i", 0.1583, 0.3166, 0]], "relaxed_in": "r²SCAN", "starting_structure": "a measured one from the Crystallography Open Database"}, "ground_state": {"method": "r²SCAN", "program": "our DFT code", "energy_above_hull_meV_per_atom": 0, "magnetic_order": "none"}, "notes_on_the_results": {"notes": ["Within 1.5 eV of the Fermi level the density of states, per eV and atom and averaged over about 0.1 eV, is highest (0.38) at the lower end of that range. Within 1.5 eV of the Fermi level it is lowest (0.16) at −0.45 eV."]}, "run_times": {"this_property": ["Our DFT code, r²SCAN single point with density of states (9 atoms, 486 k-points, 2,560-point k-mesh for the density of states): 16 s on 16 vCPUs (Intel Xeon)."]}}